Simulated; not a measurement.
{"formula": "BaGdCuO2(BO3)", "space_group": "P4bm", "property": "magnetic ground state among collinear orders", "method": {"name": "r²SCAN+U (U = 3 eV on Cu)", "program": "dft", "known_error": "It can choose the wrong order, or give one to a crystal that really has none, and on three antiferromagnets of divalent Cu in our tests, r²SCAN with a U made the strongest coupling 1.3 to 1.9 times the measured one. Its competing phases and elements may have used any of our builds. Put on one zero, their energies agreed within 0.13 meV per atom in nine of ten, but about one magnetic run in fifty ended in another state."}, "notes": ["The moments are spins alone, and a site's is that within a sphere whose radius is about 0.4 of its atom's shortest bond.", "In our tests on ten oxides and oxychlorides of divalent Cu, the gap in r²SCAN with a U missed measured ones by 0.4 eV on average, and was from 1.0 too narrow to 0.4 too wide."], "caution": "Some of these results are doubtful; see the notes after them.", "structure": {"cell": {"a": 5.476, "c": 7.433}, "sites": [["Ba", "2a", 0, 0, 0], ["Gd", "2a", 0, 0, 0.4922], ["Cu", "2b", 0.5, 0, 0.2751], ["B", "2b", 0.5, 0, 0.7532], ["O", "2b", 0.5, 0, 0.9395], ["O", "4c", 0.1567, 0.6567, 0.6643], ["O", "4c", 0.2526, 0.7526, 0.2926]], "relaxed_in": "r²SCAN+U (U = 3 eV on Cu)", "starting_structure": "a calculated one from the Materials Project"}, "values": {"magnetic_order": "antiferromagnetic", "kind_of_order_is_decided_in_this_method": false, "net_moment_μB_per_formula_unit": 0.0, "site_moments_μB": {"Gd": [6.9, -6.9], "Cu": [0.59, -0.59]}, "list_of_orders": [{"order": "the ground state's order (spins opposed in all of the Cu–Cu pairs at 3.87 Å, none at 7.43 Å, all of the Gd–Gd pairs at 3.87 Å and half of the Cu–Gd pairs at 3.18 Å)", "energy_meV_per_magnetic_atom": -89}, {"order": "spins opposed in all of the Cu–Cu pairs at 3.87 Å, all at 7.43 Å, all of the Gd–Gd pairs at 3.87 Å and half of the Cu–Gd pairs at 3.18 Å", "energy_meV_per_magnetic_atom": -89}, {"order": "spins opposed in all of the Cu–Cu pairs at 3.87 Å, none at 7.43 Å, none of the Gd–Gd pairs at 3.87 Å and half of the Cu–Gd pairs at 3.18 Å", "energy_meV_per_magnetic_atom": -88}, {"order": "Cu opposed to Gd (spins opposed in none of the Cu–Cu pairs at 3.87 Å, none at 7.43 Å, none of the Gd–Gd pairs at 3.87 Å and all of the Cu–Gd pairs at 3.18 Å)", "energy_meV_per_magnetic_atom": -3.4}, {"order": "parallel spins (0.4 μB on Cu)", "energy_meV_per_magnetic_atom": 0}]}, "ground_state": {"method": "r²SCAN+U", "program": "dft", "energy_above_hull_meV_per_atom": 0}, "notes_on_the_results": {"notes": ["By their coarse meshes of k-points, the list's energies can be several meV off.", "The magnetic order is undecided, since the lowest states are too close to rank with confidence. One of them has a net moment of 7.0 μB per formula unit, and the values are for another. Cu spins are opposed in all of the Cu–Cu pairs at 3.87 Å and in none at 5.48 Å. Gd spins are opposed in all of the Gd–Gd pairs at 3.87 Å and in none at 5.48 Å. The spins form alternating (100) layers, 2.7 Å apart. The pairs of Cu spins that O bridges at over 140° are Cu–O–Cu at 3.87 Å (172°), all opposed.", "This is the lowest state found from 14 collinear starts. The list's distances and energies, per Gd or Cu atom, are from rougher runs with fewer k-points, on the structure relaxed from parallel spins. With the full k-points, and relaxed only where that promised a gain, this state lies 90 meV per Gd or Cu atom below parallel spins. Relaxing this order promised next to no gain, so its structure is the one to which the parallel start relaxed. The list leaves out further states, from −54 up. In the list, the states at −3.4 and 0 are metals.", "The electrons with a U may settle in several states, and this is the lowest that a search found in this cell."]}}